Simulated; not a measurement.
{"formula": "NbRuAs", "space_group": "P-62m", "property": "optical response and colour of a metal", "method": {"name": "r²SCAN", "program": "dft", "known_error": "In our tests on 21 metals, its reflectance near 633 nm missed the measured one by 4 percentage points in the median, but by 19 to 28 in copper, TiN and AuAl₂, and in an earlier test by 38 in VN."}, "notes": ["The spectrum is that of independent particles, without local fields or spin–orbit coupling. The free electrons' damping isn't calculated, but taken as 0.1 eV. The transitions between bands are smeared by 0.1 eV, and their lifetimes, which would smooth peaks and dips, are left out.", "A reflectance is a flat surface's at normal incidence, and the colour is that of its mirror reflection in daylight. They and ε are means over polarisations. The film is free-standing and has that mean ε, and the sunlight is AM1.5G. The sphere is far smaller than the wavelength, and a value for a range is a mean over photon energy.", "These are the figures of the magnetic order that is given, and can change much with that order. The plasma energy and colour can be far off if the moments are false.", "The lowest plasmon is taken as the first energy at which ε₁ rises through zero with an ε₂ under 2, or under 5 if that zero is sharp. The strongest peak of energy loss can lie far higher. Over 8 eV ε₁ often grazes zero, so the plasmon can be many eV wide, and another zero could have counted. Its energy hasn't been tested against measurement."], "caution": "The crystal's structure or ground state is in some doubt; see the notes after the results.", "values": {"unscreened_plasma_energy_of_free_electrons_eV": 1.93, "least_unscreened_plasma_energy_over_polarisations_eV": 1.84, "polarisation_of_plasmon_and_onset": "along c", "lowest_plasmon_eV": 22.4, "interband_onset_eV": null, "reflectance_percent": {"450 nm": 54, "550 nm": 57, "633 nm": 58, "650 nm": 57}, "permittivity_at_633_nm": {"ε1": 6.7, "ε2": 31}, "interband_ε2": {"0.5 eV": 71, "0.75 eV": 52, "1 eV": 39, "1.25 eV": 34, "1.5 eV": 33, "2 eV": 30, "3 eV": 20, "5 eV": 11}, "colour_CIELAB": {"L*": 80, "a*": 0, "b*": 3, "C*": 3}, "sunlight_absorbed_by_an_opaque_piece_percent": 42, "daylight_through_a_10_nm_film_percent": 16, "width_of_hyperbolic_range_eV": 0.0, "absorption_of_a_small_sphere_in_water_um2_per_um3": {"400 to 700 nm": 10, "700 to 1350 nm": 3.6}, "mean_interband_ε2_from_800_to_2500_nm": 44}, "structure": {"cell": {"a": 6.415, "c": 3.882}, "sites": [["Nb", "3f", 0.4132, 0, 0], ["Ru", "3g", 0.7472, 0, 0.5], ["As", "1a", 0, 0, 0], ["As", "2d", "1/3", "2/3", 0.5]], "relaxed_in": "r²SCAN", "starting_structure": "a calculated one from the Open Quantum Materials Database"}, "ground_state": {"method": "r²SCAN", "program": "dft", "energy_above_hull_meV_per_atom": 115, "magnetic_order": "ferromagnetic"}, "notes_on_the_results": {"notes": ["The free electrons' plasma energy is 1.93 eV (1.8 across c and 2.1 along c). The plasmon is given for light polarised along c, where the crystal conducts best. That polarisation's ε₁ first rises through zero at 0.25 eV, but with an ε₂ of 69 that is too damped to count as a plasmon. The lowest zero that is sharp, or has little loss, is the plasmon at 22.40 eV.", "For light polarised along c, the ε₂ of the transitions between bands is already over 1 at 0.3 eV, the lowest energy that is looked at, so no onset is given. A clear window, in which it stays under 1 just above the plasmon, is looked for only where the plasmon lies under 5 eV.", "The absorption of a small sphere of it in water has no strong, clear peak between 0.5 and 5 eV, but rises to 45 μm² per μm³ by 5 eV. The sphere's plasmon needs ε₁ near −3.5 and a small ε₂.", "From 5.08 eV to 6.03 eV, ε₁ is negative for one polarisation and positive for another, and that is the widest of several such stretches. But to count as hyperbolic it has to be larger in size than ε₂ in both, and no such range is 0.05 eV wide. Within that stretch it comes nearest at 5.44 eV, where ε is −1.5 + 9.2i across c and 1.8 + 9.4i along c.", "The remaining notes are on the crystal's structure and ground state.", "The crystal lies 115 meV per atom above another structure of this formula, one built by analogy with a form of NbRuSb, in space group F-43m.", "DFT often gives a metal weak moments that the real one lacks, so this one's may not be real."]}, "run_times": {"this_property": ["r²SCAN single point with independent-particle optics (9 atoms, 832 k-points, 141 bands, k·p interpolation between the k-points, spin-polarised): 4.3 min on 4 vCPUs (Intel Xeon)."]}}